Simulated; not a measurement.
{"formula": "PtRh5Te8", "space_group": "F-43m", "property": "electric field gradients and quadrupole couplings", "method": {"name": "r²SCAN", "program": "dft", "known_error": "In our tests on 74 crystals, 83 quadrupole couplings of various elements lay typically 10% from the measured ones, and within 25% four times in five, though small ones can be far off."}, "notes": ["The gradients are for atoms at rest. Vzz is the tensor's principal value of largest size. A site's number counts its element's sites in the structure's order.", "Spin–orbit coupling is left out, which can move the gradients at and beside Pt and Te. In our tests it moved some heavy elements' by next to nothing, and Bi's in Bi₂Se₃ by over half."], "caution": "Some of these results are doubtful; see the notes after them.", "structure": {"cell": {"a": 11.012}, "sites": [["Pt", "4a", 0, 0, 0], ["Rh", "4c", 0.25, 0.25, 0.25], ["Rh", "16e", 0.6247, 0.6247, 0.6247], ["Te", "16e", 0.383, 0.383, 0.383], ["Te", "16e", 0.8647, 0.8647, 0.8647]], "relaxed_in": "r²SCAN", "starting_structure": "a calculated one from the Alexandria database"}, "values": {"sites": {"Pt": {"Vzz_1e21_V_per_m2": 0.0}, "Rh1": {"Vzz_1e21_V_per_m2": 0.0}, "Rh2": {"Vzz_1e21_V_per_m2": -2.72, "asymmetry": 0.0, "Vzz_axis": "along ⟨111⟩"}, "Te1": {"Vzz_1e21_V_per_m2": -1.1, "asymmetry": 0.0}, "Te2": {"Vzz_1e21_V_per_m2": 4.35, "asymmetry": 0.0}}}, "ground_state": {"method": "r²SCAN", "program": "dft", "energy_above_hull_meV_per_atom": 9, "magnetic_order": "none"}, "notes_on_the_results": {"notes": ["By Löwdin's projections, Rh2's d orbitals hold 8.40 electrons, and dxy + dx²−y² − (dxz + dyz)/2 − dz² is −0.09, with z along the axis of Vzz. These counts move charge from anions to cations, so they compare only between sites with like neighbours, and to about 0.03 electron. A positive imbalance makes Vzz more positive, but uneven p orbitals, which aren't counted, often outweigh it.", "At Te1 and Te2, a coarser mesh of k-points may change the gradient by up to a quarter, or by 0.04 × 10²¹ V/m² where it is small."]}, "run_times": {"this_property": ["r²SCAN single point with electric field gradients, 2 runs (14 atoms): 50 s (7×7×7 k-mesh) and 73 s (8×8×8 k-mesh) on 4 vCPUs (Intel Xeon).", "r²SCAN single point (14 atoms, 7×7×7 k-mesh): 63 s on 4 vCPUs (Intel Xeon).", "Together these used 12 vCPU-minutes."]}}